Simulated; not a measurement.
{"property": "hyperfine couplings of a paramagnetic defect, as ESR and ENDOR would see them", "host": "monoclinic ZrO₂", "formula": "ZrO2", "defect": "Ca on a site of Zr next to Si on a site of Zr", "symbol": "Ca_Zr–Si_Zr", "charge": -1, "spin_S": "1/2", "method": "Every coupling is calculated by DFT, and not measured, in the plane-wave PAW program VASP 6.6.1 (a patched build), with the tensors as in Szász, Hornos, Marsman and Gali (Phys. Rev. B 88, 075202). Each is under its method's name: the screened hybrid HSE06; DD-PBE0, an unscreened hybrid with a share of 1/ε∞ = 0.206 of exact exchange (with ε∞ from r²SCAN in our DFT code); the meta-GGA r²SCAN; or the GGA PBEsol. With less exact exchange a trapped carrier tends to spread further. The cell has 144 sites, on r²SCAN's lattice from our DFT code, with the Γ point alone, a cutoff of 400 eV and the PAW files Ca_sv_GW, O, Si_GW and Zr_sv_GW. The starting structure and the spin came from an earlier search over sites, shapes and spins, in r²SCAN and HSE06 in our DFT code. HSE06 relaxed it at that spin, aiming at forces under 0.05 eV/Å. Each method was then made self-consistent at that one structure and spin, from HSE06's orbitals. The contact term includes VASP's perturbative term for the core's polarisation at O, which VASP finds with a GGA's potential in every method. It leaves out the frozen core's polarisation at Ca, Si and Zr. The calculation is scalar-relativistic, with no spin–orbit coupling, and so has no g shift and no orbital term. It has no vibrations either. Nuclear spins, moments and abundances are from EasySpin's table, after Stone (IAEA INDC(NDS)-0658 and 0650).", "lab_check": "For nuclei other than transition-metal guests' own, the method passed its check against 73 measured couplings of 45 centres: HSE06's median error in a coupling's size was 7%, with 65 within 30%. DD-PBE0's was 7%, r²SCAN's 10% and PBEsol's 19%. HSE06's median error in 16 measured quadrupole couplings' sizes was 8%, and 58 of 71 centres had the point group of their source's model. Signs weren't checked, and many of the measured values were read from abstracts or from others' tables. Another 8 measured centres have no finished calculation.", "known_error": "In tests in HSE06 on a few centres, the largest coupling of the atom with the most spin changed by up to 7% in a cell twice as large (5 centres, in SiC, AlN, Si₃N₄ and HfO₂), by up to 3% with a higher cutoff and finer grids (9 centres), and by under 1% when relaxed further (10). In the first two of those tests, weaker couplings changed by up to 11% and 6%. All of those were at the Γ point. For five more centres in smaller cells of InGaZnO₄, In₂O₃ and ZnO, three of them at a mean-value point, the higher cutoff and finer grids changed none by over 4%. In narrower gaps the spin reaches further, and the errors are larger: for Se⁺ in Si, in PBEsol, 512 sites on a mesh changed the nearest Si's coupling by about 20%, and a weaker one by over a factor of two. Each PAW file was tested on a few small radicals or free ions, against all-electron X2C in PySCF in the same functional, with the coupling's operator by our own code. Each isotope below has VASP's error in a for the worst test with s-like spin, and for the worst with pure p or d spin, whose a comes from polarisation alone, where there was such a test. Those errors are percentages of the all-electron HSE06 value, and a positive one lies on the side away from zero. With p or d spin, much of r²SCAN's and PBEsol's difference from HSE06 in a is this error in the core's treatment, so b and the atoms' spins compare the functionals more fairly. The field gradients weren't tested in that way. Quadrupole couplings of B, Zn, Ga, Ge and In may be somewhat off. Searching 61 defects again, with three times the random moves, found a lower state at 7 of their 183 stable charges (4%).", "definitions": "Couplings are for H = S·A·I, with the state's whole spin S, and include the sign of the isotope's magnetic moment. The isotropic part a is the contact term. The axial part b is half of the dipolar principal value of largest size, so an axial tensor has a + 2b along its axis and a − b across it. At g = 2, 28.0 MHz splits a line by 1 mT. Vzz is the electric field gradient's principal value of largest size, and η is |Vxx − Vyy|/|Vzz|. In the methods other than HSE06, b and Vzz are from the principal values whose axes lie nearest to HSE06's. An atom's spin is the net spin, in electrons, of all the space that is nearer to it than to any other atom, so a vacancy's is shared among its neighbours. The parts by angular momentum are those within its PAW sphere, which misses much of a diffuse orbital and can take in some of a neighbour's. Places are in Å from the defect's middle. They and the axes are in the Cartesian frame of the primitive cell below. A small v is a vacancy.", "notes": ["In the search this charge was never the lowest, at any Fermi level in the gap, so it would be seen only out of equilibrium, as after light or irradiation.", "A small a of Zr is rough, and wasn't used in finding the point group. The couplings were calculated with VASP's fine grid doubled. "], "structure_in_HSE06": {"in_words": "One Si lies 0.55 Å from a 7-fold site of Zr, with 4 O at 1.62 to 1.69 Å. One Ca lies on a 7-fold site of Zr, with 7 O at 2.19 to 2.61 Å. Those two atoms are 3.10 Å apart.", "atoms_as_element_x_y_z_spin": ["Si 0.95 0.13 1.22 0.00", "Ca -0.95 -0.13 -1.22 0.01", "O -0.27 -0.86 0.84 0.01", "O 0.27 1.48 1.90 0.00", "O 1.99 -0.82 2.14 0.00", "O 1.30 0.82 -0.29 0.31", "O 0.26 -1.78 -2.00 0.00", "O -1.80 1.39 -2.66 0.00", "O -2.18 1.44 0.09 0.00", "O -2.67 -1.39 -0.11 0.00", "O -2.22 -1.31 -2.91 0.00", "O 2.73 1.53 2.85 0.00", "O 2.76 -1.52 -0.34 0.00", "O 3.32 1.43 -0.07 0.66"]}, "spin_on_all_atoms_by_element": {"HSE06": {"Ca": 0.01, "O": 1.02, "Si": 0.0, "Zr": -0.02}, "DD-PBE0": {"Ca": 0.01, "O": 1.02, "Si": 0.0, "Zr": -0.02}, "r²SCAN": {"Ca": 0.01, "O": 1.02, "Si": 0.0, "Zr": -0.02}, "PBEsol": {"Ca": 0.01, "O": 1.01, "Si": 0.0, "Zr": -0.01}}, "isotopes": {"²⁹Si": {"I": "1/2", "γ/2π_MHz/T": -8.465, "natural_abundance_percent": 4.6832, "tests_on_radicals": {"with s-like spin": {"all_electron_a_in_HSE06_MHz": -416, "VASP's_error_percent": {"HSE06": 1, "r²SCAN": -5, "PBEsol": 2}}, "with pure p spin": {"all_electron_a_in_HSE06_MHz": -145, "VASP's_error_percent": {"HSE06": 3, "r²SCAN": -15, "PBEsol": 8}}, "VASP's_error_in_b_in_HSE06_percent": -1}}, "⁴³Ca": {"I": "7/2", "γ/2π_MHz/T": -2.869, "Q_barn": -0.0408, "natural_abundance_percent": 0.135, "tests_on_radicals": {"with s-like spin": {"all_electron_a_in_HSE06_MHz": -299, "VASP's_error_percent": {"HSE06": 2, "r²SCAN": 3, "PBEsol": 3}}, "VASP's_error_in_b_in_HSE06_percent": -3}}, "¹⁷O": {"I": "5/2", "γ/2π_MHz/T": -5.774, "Q_barn": -0.0256, "natural_abundance_percent": 0.038, "tests_on_radicals": {"with s-like spin": {"all_electron_a_in_HSE06_MHz": -275, "VASP's_error_percent": {"HSE06": 3, "r²SCAN": 15, "PBEsol": 6}}, "with pure p spin": {"all_electron_a_in_HSE06_MHz": -58.8, "VASP's_error_percent": {"HSE06": 5, "r²SCAN": 69, "PBEsol": 19}}, "VASP's_error_in_b_in_HSE06_percent": 2}}, "⁹¹Zr": {"I": "5/2", "γ/2π_MHz/T": -3.975, "Q_barn": -0.176, "natural_abundance_percent": 11.22, "tests_on_radicals": {"with pure d spin": {"all_electron_a_in_HSE06_MHz": 241, "VASP's_error_percent": {"HSE06": 16, "r²SCAN": 58}}, "with s-like spin": {"all_electron_a_in_HSE06_MHz": -255, "VASP's_error_percent": {"HSE06": -12, "r²SCAN": -9, "PBEsol": -10}}, "VASP's_error_in_b_in_HSE06_percent": 0}}}, "about_the_shells": "No symmetry was imposed on the runs. The approximate point group has those of the crystal's operations that keep the nearby atoms within 0.07 Å (0.2 Å in a flexible network, if its bonds match), and the main spins and their couplings within 15%, in HSE06 or on a mesh if one was run. Spins and tensors are averaged over it, since the supercell and its k-point often have less symmetry than the defect. Where they split like nuclei by more than that, the group found is too low. A shell is the nuclei of one element that lie about as far from the defect's middle and whose principal values match within about 5% of the largest, by symmetry or by chance. Its values are their mean, and its place, neighbours and axis are those of one of them. Only the defect's own atoms, those with the most spin and the most strongly coupled are given, and none that lies nearly as close to the defect's image in the next cell. The values are for one frozen structure, whose spin can be gathered on fewer atoms than ESR finds. A real centre that hops or tunnels between like distortions shows their average, and one on another of the host's sites may differ.", "approximate_point_group": "C1", "shells": [{"nucleus": "²⁹Si", "count": 1, "role": "the defect's own", "place_Å": "0.95 0.13 1.22", "from_the_nearest_atom_with_the_most_spin_Å": 3.0, "neighbours": "4 O at 1.62 to 1.69 Å", "spin_on_each_atom": {"HSE06": -0.004, "DD-PBE0": -0.003, "r²SCAN": -0.004, "PBEsol": -0.002}, "spin_in_its_sphere_in_HSE06": {"s": -0.001, "p": -0.003, "d": 0.001}, "isotropic_a_MHz": {"HSE06": 11.9, "DD-PBE0": 11.6, "r²SCAN": 13.0, "PBEsol": 11.5}, "axial_b_MHz": {"HSE06": -0.4, "DD-PBE0": -0.42, "r²SCAN": -0.33, "PBEsol": -0.41}, "principal_values_in_HSE06_MHz": [12.6, 12.0, 11.1], "axis_of_b_in_HSE06": "-0.17 -0.56 0.81"}, {"nucleus": "⁴³Ca", "count": 1, "role": "the defect's own", "place_Å": "-0.95 -0.13 -1.22", "from_the_nearest_atom_with_the_most_spin_Å": 4.69, "neighbours": "7 O at 2.19 to 2.61 Å", "spin_on_each_atom": {"HSE06": 0.005, "DD-PBE0": 0.006, "r²SCAN": 0.006, "PBEsol": 0.007}, "spin_in_its_sphere_in_HSE06": {"p": 0.001, "d": 0.002}, "isotropic_a_MHz": {"HSE06": -1.15, "DD-PBE0": -1.17, "r²SCAN": -1.32, "PBEsol": -0.92}, "axial_b_MHz": {"HSE06": -0.57, "DD-PBE0": -0.59, "r²SCAN": -0.64, "PBEsol": -0.64}, "principal_values_in_HSE06_MHz": [-2.29, -0.59, -0.57], "axis_of_b_in_HSE06": "0.82 0.54 0.21", "quadrupole_coupling_eQVzz/h_MHz": {"HSE06": -5.15, "DD-PBE0": -5.16, "r²SCAN": -5.23, "PBEsol": -5.04}, "η_in_HSE06": 0.58}, {"nucleus": "¹⁷O", "count": 1, "role": "the one with the most spin in HSE06", "place_Å": "3.32 1.43 -0.07", "neighbours": "1 O at 2.13 Å and 3 Zr at 2.18 to 2.26 Å", "spin_on_each_atom": {"HSE06": 0.658, "DD-PBE0": 0.644, "r²SCAN": 0.621, "PBEsol": 0.555}, "spin_in_its_sphere_in_HSE06": {"s": 0.013, "p": 0.55}, "isotropic_a_MHz": {"HSE06": -71.5, "DD-PBE0": -66.7, "r²SCAN": -105, "PBEsol": -49.0}, "core's_part_of_a_in_HSE06_MHz": 88.8, "axial_b_MHz": {"HSE06": -103, "DD-PBE0": -101, "r²SCAN": -98.0, "PBEsol": -85.2}, "principal_values_in_HSE06_MHz": [-278, 32.5, 30.9], "axis_of_b_in_HSE06": "0.93 0.34 -0.13", "quadrupole_coupling_eQVzz/h_MHz": {"HSE06": -10.7, "DD-PBE0": -10.4, "r²SCAN": -9.97, "PBEsol": -8.49}, "η_in_HSE06": 0.1}, {"nucleus": "¹⁷O", "count": 1, "place_Å": "1.30 0.82 -0.29", "from_the_nearest_atom_with_the_most_spin_Å": 2.13, "neighbours": "1 Si at 1.69 Å, 1 Zr at 2.16 Å and 1 Ca at 2.61 Å", "spin_on_each_atom": {"HSE06": 0.313, "DD-PBE0": 0.318, "r²SCAN": 0.32, "PBEsol": 0.329}, "spin_in_its_sphere_in_HSE06": {"s": 0.011, "p": 0.271}, "isotropic_a_MHz": {"HSE06": -73.0, "DD-PBE0": -69.3, "r²SCAN": -84.8, "PBEsol": -54.0}, "core's_part_of_a_in_HSE06_MHz": 44.5, "axial_b_MHz": {"HSE06": -52.5, "DD-PBE0": -53.1, "r²SCAN": -53.1, "PBEsol": -52.3}, "principal_values_in_HSE06_MHz": [-178, -20.9, -20.1], "axis_of_b_in_HSE06": "0.96 0.23 0.17", "quadrupole_coupling_eQVzz/h_MHz": {"HSE06": 5.87, "DD-PBE0": 5.88, "r²SCAN": 5.68, "PBEsol": 5.65}, "η_in_HSE06": 0.22}, {"nucleus": "¹⁷O", "count": 1, "place_Å": "5.86 0.90 -0.90", "from_the_nearest_atom_with_the_most_spin_Å": 2.73, "neighbours": "3 Zr at 2.03 to 2.14 Å", "spin_on_each_atom": {"HSE06": 0.027, "DD-PBE0": 0.028, "r²SCAN": 0.035, "PBEsol": 0.046}, "spin_in_its_sphere_in_HSE06": {"s": 0.001, "p": 0.023}, "isotropic_a_MHz": {"HSE06": -6.03, "DD-PBE0": -5.78, "r²SCAN": -8.0, "PBEsol": -4.84}, "core's_part_of_a_in_HSE06_MHz": 3.82, "axial_b_MHz": {"HSE06": -4.74, "DD-PBE0": -4.95, "r²SCAN": -6.05, "PBEsol": -7.16}, "principal_values_in_HSE06_MHz": [-15.5, -1.32, -1.24], "axis_of_b_in_HSE06": "0.83 -0.43 -0.35", "quadrupole_coupling_eQVzz/h_MHz": {"HSE06": -0.53, "DD-PBE0": -0.49, "r²SCAN": -0.38, "PBEsol": -0.44}, "η_in_HSE06": 0.36}, {"nucleus": "⁹¹Zr", "count": 1, "place_Å": "1.96 2.42 -1.58", "from_the_nearest_atom_with_the_most_spin_Å": 2.26, "neighbours": "7 O at 2.07 to 2.26 Å", "spin_on_each_atom": {"HSE06": -0.016, "DD-PBE0": -0.015, "r²SCAN": -0.015, "PBEsol": -0.012}, "spin_in_its_sphere_in_HSE06": {"s": -0.002, "p": -0.001, "d": -0.011}, "isotropic_a_MHz": {"HSE06": 12.1, "DD-PBE0": 11.2, "r²SCAN": 10.5, "PBEsol": 9.21}, "axial_b_MHz": {"HSE06": -0.43, "DD-PBE0": -0.39, "r²SCAN": -0.39, "PBEsol": -0.24}, "principal_values_in_HSE06_MHz": [13.0, 12.1, 11.2], "quadrupole_coupling_eQVzz/h_MHz": {"HSE06": -34.6, "DD-PBE0": -34.8, "r²SCAN": -34.1, "PBEsol": -35.5}, "η_in_HSE06": 0.19}, {"nucleus": "⁹¹Zr", "count": 1, "place_Å": "4.14 -0.28 -1.23", "from_the_nearest_atom_with_the_most_spin_Å": 2.22, "neighbours": "7 O at 2.03 to 2.24 Å", "spin_on_each_atom": {"HSE06": -0.007, "DD-PBE0": -0.007, "r²SCAN": -0.007, "PBEsol": -0.006}, "spin_in_its_sphere_in_HSE06": {"s": -0.001, "p": -0.001, "d": -0.005}, "isotropic_a_MHz": {"HSE06": 7.35, "DD-PBE0": 6.83, "r²SCAN": 7.02, "PBEsol": 6.49}, "axial_b_MHz": {"HSE06": 0.42, "DD-PBE0": 0.39, "r²SCAN": 0.42, "PBEsol": 0.3}, "principal_values_in_HSE06_MHz": [8.2, 6.99, 6.86], "axis_of_b_in_HSE06": "-0.58 0.55 0.60", "quadrupole_coupling_eQVzz/h_MHz": {"HSE06": 28.1, "DD-PBE0": 28.1, "r²SCAN": 28.1, "PBEsol": 27.9}, "η_in_HSE06": 0.73}, {"nucleus": "⁹¹Zr", "count": 1, "place_Å": "3.69 2.87 1.52", "from_the_nearest_atom_with_the_most_spin_Å": 2.18, "neighbours": "7 O at 2.07 to 2.28 Å", "spin_on_each_atom": {"HSE06": -0.001, "DD-PBE0": 0.0, "r²SCAN": -0.001, "PBEsol": 0.001}, "spin_in_its_sphere_in_HSE06": {"s": -0.001, "d": -0.002}, "isotropic_a_MHz": {"HSE06": 4.43, "DD-PBE0": 4.22, "r²SCAN": 4.7, "PBEsol": 4.91}, "axial_b_MHz": {"HSE06": -1.91, "DD-PBE0": -1.93, "r²SCAN": -2.0, "PBEsol": -2.01}, "principal_values_in_HSE06_MHz": [6.84, 5.85, 0.61], "axis_of_b_in_HSE06": "-0.44 0.28 0.85", "quadrupole_coupling_eQVzz/h_MHz": {"HSE06": 13.8, "DD-PBE0": 13.5, "r²SCAN": 13.1, "PBEsol": 11.8}, "η_in_HSE06": 0.59}], "agreement_between_methods": {"about": "Each is against HSE06. The overlap is 1 − Σ|s − s′|/Σ(|s| + |s′|) over all atoms, and is 1 where their spins are the same. The counts and the mean are over the shells above that have a principal value of 5 MHz or more in HSE06, and the mean is of the changes' sizes, in the principal value whose axis lies nearest to that of HSE06's largest. DD-PBE0 has nearly HSE06's share of exact exchange in this host, so their agreement is little test.", "DD-PBE0": {"overlap_of_the_atoms'_spins": 0.99, "shells_with_the_same_sign_of_a": "7 of 7", "same_strongest_shell": true, "mean_change_in_the_largest_principal_value_percent": 4}, "r²SCAN": {"overlap_of_the_atoms'_spins": 0.96, "shells_with_the_same_sign_of_a": "7 of 7", "same_strongest_shell": true, "mean_change_in_the_largest_principal_value_percent": 11}, "PBEsol": {"overlap_of_the_atoms'_spins": 0.9, "shells_with_the_same_sign_of_a": "7 of 7", "same_strongest_shell": true, "mean_change_in_the_largest_principal_value_percent": 15}}, "host_crystal": {"space_group": "P2_1/c", "primitive_cell_Å": ["5.1534 0.0000 -0.0098", "0.0000 5.2249 0.0000", "-0.8617 0.0000 5.2606"], "supercell_matrix": [[-1, -2, -1], [1, -2, 1], [-2, 1, 1]], "nearest_image_Å": 12.5}, "run_times": ["a rough start in PBEsol or PBEsol+U, an HSE06 relaxation, and the couplings in HSE06 and then in the three other methods, in VASP (144 atoms): 10,339 s on 16 vCPUs (AMD EPYC)."]}